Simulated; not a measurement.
{"formula": "ScPdGe", "space_group": "P-62m", "property": "dilute substitutional solute", "of": {"solute": "Te"}, "method": {"name": "r²SCAN supercell, relaxed in a fixed cell and corrected for its strain", "program": "dft", "known_error": "In pure non-magnetic metals, plain r²SCAN missed 22 measured heats of solution by 0.13 eV on average and up to 0.5, 32 changes of volume by 0.6 Å³ and up to 3.8, with transition metals' the worst, and 18 bindings with a vacancy by 0.07 eV and up to 0.2, and all three heats at saturation were 0.3 to 0.7 eV too high; no compound was checked."}, "notes": ["One atom of Te took the place of one of Ge or Pd or Sc in a supercell of 54 atoms that repeats every 10.4 Å, and the atoms were relaxed in the fixed cell. Each of four unlike sites was calculated.", "An element's sites are numbered in the order in which the structure lists them."], "caution": "The crystal's structure or ground state is in some doubt; see the notes after the results.", "values": {"replaces": "Ge", "site": ["Ge", "2d", "1/3", "2/3", 0.5], "heat_of_solution_from_its_element_eV": -1.1, "chemical_potential_of_the_replaced_atom_for_that_heat_from_its_element_eV": -1.11, "heat_of_solution_at_saturation_eV": 0.65, "change_of_volume_Å3_per_solute_atom": 9.1}, "structure": {"cell": {"a": 6.71, "c": 3.945}, "sites": [["Sc", "3f", 0.4231, 0, 0], ["Pd", "3g", 0.7515, 0, 0.5], ["Ge", "1a", 0, 0, 0], ["Ge", "2d", "1/3", "2/3", 0.5]], "relaxed_in": "r²SCAN", "starting_structure": "a calculated one from the Materials Project"}, "ground_state": {"method": "r²SCAN", "program": "dft", "energy_above_hull_meV_per_atom": 0, "magnetic_order": "none"}, "notes_on_the_results": {"notes": ["Its heat of solution on Ge2 is −1.10 eV, counted from trigonal Te (space group P3_121), so dissolving it gives off heat. That is for the growth of the host that favours the solute most, with a chemical potential, counted from the element at 0 K, of −1.11 eV for Ge, in equilibrium with solid ScPd from the Materials Project. The heat would be −1.03 eV on Ge1, 1.09 eV on Pd and 1.94 eV on Sc, in the growth that favours each. So those differences needn't be site preferences. The Te prefers the site of Ge2 to that of Pd by 2.31 eV where the host is grown poorest in Ge, the site of Ge2 to that of Pd by 1.69 eV where it is poorest in Pd, and the site of Ge2 to that of Pd by 1.38 eV where it is poorest in Sc. At saturation the heat on Ge2 is 0.65 eV, with chemical potentials, counted from the elements at 0 K, of −1.27 eV for Te and −0.63 eV for Ge, in equilibrium with solid Sc₂Te₃ from the Materials Project and solid ScPd₃ from the Materials Project. The higher the heat at saturation, the less dissolves.", "With the Te on Ge2, relaxing moves the nearest atoms: 3 Pd by 0.11 Å outwards; 6 Sc by 0.11 Å outwards. The Te stays on the site, and as nearest neighbours has 3 Pd at 2.68 Å and 6 Sc at 2.92 Å. By the cell's stress and the host's bulk modulus, each atom of Te would swell the crystal by 9.1 Å³, or 53% of a mean atom's volume. For the fixed cell's strain, 0.02 eV has been taken off its energy there. This state has no moments, and no run started with one on the solute.", "On Ge1 the Te would change the volume by +11.1 Å³, and has 6 Pd at 2.74 Å and 3 Sc at 2.88 Å. On Pd it would change the volume by +13.9 Å³, and has 4 Ge at 2.81 to 2.90 Å, 2 Pd at 2.83 Å and 6 Sc at 3.07 to 3.16 Å. On Sc it would change the volume by +7.9 Å³, and has 6 Pd at 2.73 to 3.41 Å, 5 Ge at 2.88 to 3.15 Å and 2 Sc at 3.29 Å.", "No site between the atoms was calculated. Each cell was relaxed again after the Te had been pushed 0.3 Å off its place, so that no symmetry could hold it. That gained no more than 0.02 eV. A lower form may still have been missed. Zero-point motion and the entropy of vibrations are left out.", "The remaining notes are on the crystal's structure and ground state.", "Learned potentials relaxed some other structures of this formula and put them higher, and DFT didn't calculate them, so one may still be lower."]}, "run_times": {"this_property": ["Choice of a supercell: 3 s on 16 vCPUs (AMD EPYC).", "r²SCAN single point, 11 runs: from 40 s (9 atoms, 1,050 k-points) to 3.3 min (54 atoms, 175 k-points) on 16 vCPUs (AMD EPYC), summing to 17 min.", "r²SCAN relaxation in a fixed cell, 12 runs (54 atoms, 3×3×3 k-mesh): from 36 s to 1.9 min (both of those: 4 steps) on 16 vCPUs (AMD EPYC), summing to 15 min.", "Together these used 8.6 vCPU-hours.", "Its runs, timed or not, include those on the perfect crystal, but not any shared ones behind its elements' energies and its competing phases."]}}